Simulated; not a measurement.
{"material": "amorphous HfSiO₄", "defect": "interstitial Cu", "method": "These results are calculated by density functional theory, in the hybrid HSE06 unless a key names another functional. The film is modelled by 6 periodic cells, with no surface, which were chosen from 8 for a low energy, a wide gap and few dangling bonds. First the learned potential PET-MAD-S 1.6 quenched them from the melt at about 70 K/ps, with springs to keep hot anions from pairing. r²SCAN then aged each by keeping whichever of over 100 local disturbances lowered it, and r²SCAN+rVV10 relaxed it to zero stress. Plain r²SCAN then relaxed its atoms once more. Each site is a random hollow of a cell. The film only relaxes about the defect, and isn't melted or annealed with it, so an impurity that was there during growth may be bonded otherwise. The search can move the defect by a bond or more, and to another place at each charge. Our plane-wave PAW DFT code relaxed each charge at fixed volume and spin, first in r²SCAN (500 eV) from distorted starts and from the neighbouring charges' structures, and then in HSE06 (450 eV) from the best of those, and at some sites also from the bond that two holes make in the cell with nothing added, at Γ. Spin–orbit coupling and zero-point motion are left out. Charged cells have Kumagai and Oba's correction, and vertical levels that of Gake et al., both in our own code, with the film's dielectric constants from perturbation theory in r²SCAN, at Γ in one to three of its cells. A carrier that is trapped away from the defect gets a point charge of its own, even in a neutral cell. Where such a neutral has one pair and no spin, the defect's point charge is shifted by the dipole of the ions' moves. With a distant carrier the correction is rough, and can be off by more than the error stated below.", "known_error": "In our tests, mostly on vacancies, H and main-group guests in oxides and nitrides, a site's thermodynamic level in HSE06 moved by 0.05 eV in VASP at the same structures (root mean square), by 0.2 in a cell four times as large, and by 0.2 with 60% more starts, which moved a mean of six sites by 0.1. Most hardly moved, and a few by 1 eV or more. Those starts moved HSE06's vertical levels by 0.4 eV, and formation energies in both HSE06 and r²SCAN by 0.2, apart from two sites in Si₃N₄. Where we compared them, HSE06's gaps of such cells lay from about 1.5 eV under measured ones (SiO₂ and AlN) to about 1 over (Nb₂O₅), so whether a level near an edge is in a real film's gap isn't settled.", "check_against_measurements": "In HSE06, eleven vertical levels in amorphous oxides were 0.9 eV from measured absorption, photoemission and detrapping energies (root mean square), which misses our bar of 0.6, though an absorption also has the attraction that these leave out. The error in a change was 1.2 eV, against 2.1 for predicting none. HSE06's thermodynamic levels in two silicate glasses failed against redox potentials in melts: under 80% of pairs were in order, and changes were worse than predicting none. A melt compensates each charge and these cells don't, and the errors follow the defect's charge, by about 1 eV for each unit.", "definitions": "A level is the Fermi level at which two relaxed charges are equal in energy, whatever barrier lies between them. A vertical level keeps the atoms of its first charge, and has no attraction between electron and hole. Each method's edges are its own highest filled and lowest empty levels of the same cell with nothing added. They can be tail states, and they and the film's own traps can lie on the miscoordinated atoms that a fast quench leaves. U is the level at which a charge gains an electron less that at which it loses one. It is given only at sites where every carrier is on or beside the defect, and the spin on the Cu changes in both steps with no bond between anions made or broken, so its mean needn't be the difference of the mean levels. A carrier counts as spread if under about half of it lies in a sphere of 15 atoms' volume. So small a cell can't hold a shallow, hydrogen-like state. A state with no unpaired electron is spin-restricted. Each method has its own state of each charge, which is the lowest that it found before any correction, except that one with a spread carrier has to be 0.7 eV lower to count, and one with a carrier trapped elsewhere 0.5 eV. Charges that weren't tried can be lower, as the film itself can trap further carriers. A bond is any contact within 0.45 Å of the covalent radii's sum that no third atom bridges at over 80°. But two cations, or two anions, that have two N or O neighbours in common count as bonded only if they share a filled orbital near the gap. Formation energies have the Fermi level at the method's own valence edge, and exchange atoms with fcc Cu. They leave out what the glass itself gained, where undoing the defect shows a gain. If the Cu held all the change, its formal valence would be the charge. An atom's spin or share is that in its Voronoi cell. Where a state lists contacts between the film's cations, two that have an N or O neighbour in common appear only if they share a filled orbital near the gap. A real bond can be missing from that list.", "charges_tried": ["+3", "+2", "+1", "0", "−1"], "site": "6 of 6", "place_angstrom": [6.58, 7.34, 9.78], "the_host_cells_atoms_by_number_of_bonds_in_r2scan": {"Hf": {"5": 3, "6": 12, "7": 3}, "O": {"2": 36, "3": 36}, "Si": {"4": 18}}, "structure_before_relaxing_made_from_the_r2scan_host": {"lattice_angstrom": [[11.503, -0.005, 0.246], [-0.005, 11.708, -0.087], [0.246, -0.087, 11.244]], "positions_angstrom": {"Hf1": [4.73, 9.12, 5.4], "Hf2": [11.22, 11.03, 1.56], "Hf3": [3.26, 10.63, 8.06], "Hf4": [6.1, 2.56, 10.02], "Hf5": [11.15, 4.14, 5.41], "Hf6": [0.31, 0.24, 9.45], "Hf7": [7.0, 9.18, 3.42], "Hf8": [7.96, 3.81, 1.02], "Hf9": [5.01, 0.48, 4.88], "Hf10": [8.44, 10.36, 5.98], "Hf11": [10.75, 2.57, 1.66], "Hf12": [3.76, 6.9, 3.51], "Hf13": [0.2, 5.58, 2.58], "Hf14": [6.19, 4.19, 4.73], "Hf15": [1.15, 3.53, 7.86], "Hf16": [9.31, 4.44, 9.1], "Hf17": [8.78, 1.14, 3.91], "Hf18": [2.84, 3.65, 4.81], "O19": [5.08, 11.12, 8.54], "O20": [7.39, 2.62, 5.31], "O21": [8.07, 10.08, 10.47], "O22": [9.92, 3.2, 11.4], "O23": [4.56, 1.51, 2.3], "O24": [4.51, 2.45, 4.93], "O25": [8.38, 10.76, 4.04], "O26": [1.13, 10.72, 4.95], "O27": [1.14, 11.14, 7.56], "O28": [5.47, 7.88, 3.83], "O29": [8.85, 7.53, 6.06], "O30": [4.18, 7.17, 1.52], "O31": [2.45, 2.82, 10.64], "O32": [10.13, 10.99, 9.15], "O33": [10.37, 10.15, 6.42], "O34": [10.85, 6.95, 7.58], "O35": [1.98, 6.53, 2.33], "O36": [0.61, 4.25, 0.92], "O37": [5.68, 4.45, 6.58], "O38": [0.27, 2.0, 8.65], "O39": [9.81, 2.66, 5.28], "O40": [4.0, 8.75, 7.37], "O41": [4.64, 1.43, 10.72], "O42": [2.02, 6.72, 7.61], "O43": [6.63, 2.12, 0.71], "O44": [2.31, 2.56, 3.18], "O45": [0.53, 8.11, 9.31], "O46": [8.84, 2.58, 2.45], "O47": [6.76, 9.24, 5.72], "O48": [8.51, 5.93, 8.13], "O49": [2.34, 0.88, 1.07], "O50": [6.34, 3.58, 2.67], "O51": [1.36, 5.11, 4.4], "O52": [9.48, 10.23, 1.32], "O53": [10.56, 0.79, 2.93], "O54": [6.78, 1.02, 3.3], "O55": [6.97, 9.44, 1.51], "O56": [10.72, 6.71, 1.57], "O57": [3.85, 10.98, 6.02], "O58": [3.78, 7.14, 5.62], "O59": [7.65, 5.52, 4.67], "O60": [10.01, 5.72, 10.44], "O61": [7.64, 3.94, 10.27], "O62": [2.98, 5.41, 11.24], "O63": [4.44, 6.16, 8.07], "O64": [8.8, 0.68, 6.1], "O65": [1.87, 8.01, 0.22], "O66": [6.29, 0.24, 6.39], "O67": [1.07, 8.8, 6.71], "O68": [2.98, 0.01, 3.55], "O69": [2.47, 0.39, 9.62], "O70": [3.12, 4.03, 7.05], "O71": [11.27, 0.98, 0.4], "O72": [0.74, 10.19, 10.8], "O73": [3.01, 9.03, 3.99], "O74": [6.84, 1.36, 8.74], "O75": [4.89, 3.74, 9.03], "O76": [7.73, 10.74, 7.99], "O77": [4.26, 5.01, 4.05], "O78": [1.16, 2.95, 5.82], "O79": [8.34, 5.67, 1.42], "O80": [8.46, 7.83, 3.58], "O81": [10.28, 5.95, 4.47], "O82": [1.17, 4.69, 9.47], "O83": [10.96, 4.36, 7.49], "O84": [5.42, 10.47, 3.91], "O85": [8.8, 7.98, 0.19], "O86": [8.98, 8.61, 8.41], "O87": [11.08, 3.72, 3.33], "O88": [8.7, 2.96, 7.78], "O89": [1.09, 10.15, 2.43], "O90": [2.82, 9.36, 9.46], "Si91": [2.98, 1.28, 2.51], "Si92": [8.6, 2.3, 6.36], "Si93": [3.53, 7.18, 7.22], "Si94": [1.56, 8.88, 10.3], "Si95": [0.46, 10.25, 6.33], "Si96": [6.07, 2.03, 2.23], "Si97": [6.41, 0.03, 7.99], "Si98": [2.75, 6.85, 0.89], "Si99": [9.26, 7.24, 7.6], "Si100": [3.07, 1.34, 10.81], "Si101": [0.71, 7.64, 7.78], "Si102": [1.84, 4.31, 10.87], "Si103": [9.43, 6.55, 0.59], "Si104": [4.55, 4.57, 7.71], "Si105": [8.79, 6.67, 4.64], "Si106": [8.82, 10.08, 9.07], "Si107": [8.27, 9.43, 0.6], "Si108": [2.06, 10.32, 3.7], "Cu109": [6.58, 7.34, 9.78]}}, "gap_in_hse06_ev": 5.85, "gap_in_r2scan_ev": 4.68, "levels": [{"charges": "+3/+2", "above_valence_edge_in_hse06_ev": 0.27, "below_conduction_edge_in_hse06_ev": 5.59, "above_valence_edge_in_r2scan_ev": -0.54, "notes_on_hse06": ["Here a carrier lies mainly on the film's atoms beyond the defect's first neighbours at charge +3, in a trap that the film has anyway or that the defect made."]}, {"charges": "+2/+1", "above_valence_edge_in_hse06_ev": 1.59, "below_conduction_edge_in_hse06_ev": 4.27, "above_valence_edge_in_r2scan_ev": 0.82}, {"charges": "+1/0", "above_valence_edge_in_hse06_ev": 4.93, "below_conduction_edge_in_hse06_ev": 0.93, "above_valence_edge_in_r2scan_ev": 4.08}, {"charges": "0/−1", "above_valence_edge_in_hse06_ev": 4.14, "below_conduction_edge_in_hse06_ev": 1.71, "above_valence_edge_in_r2scan_ev": 3.17}, {"charges": "+1/−1", "above_valence_edge_in_hse06_ev": 4.53, "below_conduction_edge_in_hse06_ev": 1.32, "above_valence_edge_in_r2scan_ev": 3.62}], "vertical_levels": [{"from_charge": "+2", "to_charge": "+1", "above_valence_edge_in_hse06_ev": 3.06, "below_conduction_edge_in_hse06_ev": 2.79}, {"from_charge": "+1", "to_charge": "+2", "above_valence_edge_in_hse06_ev": -0.13, "below_conduction_edge_in_hse06_ev": 5.98, "notes_on_hse06": ["Here it lies within the valence band."]}, {"from_charge": "0", "to_charge": "+1", "above_valence_edge_in_hse06_ev": 2.19, "below_conduction_edge_in_hse06_ev": 3.66}, {"from_charge": "0", "to_charge": "−1", "above_valence_edge_in_hse06_ev": 5.36, "below_conduction_edge_in_hse06_ev": 0.5}, {"from_charge": "−1", "to_charge": "0", "above_valence_edge_in_hse06_ev": 2.94, "below_conduction_edge_in_hse06_ev": 2.91}], "u_by_charge_in_hse06_ev": {"+1": 3.34, "0": -0.78}, "states_in_hse06": [{"charge": "+3", "unpaired_electrons": 2, "carriers": "some trapped elsewhere in the film", "lowest_of_the_charges_tried_at_fermi_levels": "below 0.27 eV", "formation_energy_in_r2scan_ev": -1.91, "correction_included_in_hse06_ev": 2.13, "bonds_of_the_added_Cu": "O at 1.89, O at 1.89, O at 1.92 Å", "atoms_with_most_spin": [{"atom": "Cu109", "spin": 0.8}, {"atom": "O22", "spin": 0.78, "from_the_added_atom_angstrom": 5.6, "bonds": "Hf at 2.15, Hf at 2.23, Hf at 2.37 Å"}, {"atom": "O60", "spin": 0.18, "from_the_added_atom_angstrom": 4.1, "bonds": "Si at 1.63, Hf at 2.19, Hf at 2.22 Å"}], "other_minima": [{"uncorrected_energy_over_this_in_hse06_ev": 0.1, "unpaired_electrons": 0}, {"uncorrected_energy_over_this_in_hse06_ev": 0.74, "unpaired_electrons": 0, "carriers": "on or beside the defect"}], "unpaired_electrons_tried_in_either_method": [0, 2], "starts": {"HSE06": 3, "r²SCAN": 24}, "largest_force_ev_per_angstrom": 0.021, "relaxed_positions_of_atoms_that_moved_over_0.15_angstrom": {"Hf2": [11.02, 10.91, 1.59], "Hf3": [3.13, 10.68, 7.93], "Hf5": [11.23, 4.08, 5.54], "Hf7": [7.16, 9.17, 3.52], "Hf11": [10.81, 2.47, 1.8], "Hf13": [0.25, 5.48, 2.73], "Hf15": [1.23, 3.42, 7.99], "Hf16": [9.71, 4.17, 9.26], "O19": [4.91, 11.29, 8.43], "O21": [7.98, 9.82, 10.51], "O22": [10.0, 2.94, 11.26], "O27": [1.01, 11.34, 7.49], "O29": [8.63, 6.92, 6.35], "O30": [4.23, 6.97, 1.39], "O31": [2.27, 3.0, 10.23], "O32": [9.98, 10.96, 9.22], "O34": [10.95, 7.12, 7.42], "O38": [0.0, 2.06, 8.73], "O41": [4.53, 1.67, 10.66], "O48": [9.07, 5.94, 8.79], "O49": [2.23, 1.29, 0.99], "O52": [9.24, 10.03, 1.49], "O55": [6.99, 8.7, 1.48], "O56": [10.38, 6.52, 1.99], "O57": [3.84, 11.0, 5.87], "O59": [7.68, 5.37, 4.46], "O60": [9.73, 5.01, 11.28], "O61": [7.73, 3.8, 10.27], "O62": [2.7, 5.51, 11.05], "O65": [1.98, 8.15, 0.25], "O66": [6.34, 0.07, 6.28], "O67": [1.19, 9.01, 6.87], "O68": [2.93, -0.01, 3.37], "O69": [2.33, 0.51, 9.59], "O71": [11.11, 0.88, 0.46], "O72": [0.6, 10.14, 10.83], "O74": [6.79, 1.41, 8.53], "O75": [5.06, 3.92, 9.06], "O76": [7.59, 10.68, 8.07], "O78": [1.26, 2.91, 5.97], "O79": [7.69, 5.94, 1.44], "O80": [8.56, 7.81, 3.9], "O81": [10.33, 5.81, 4.63], "O82": [0.59, 4.68, 9.55], "O85": [9.04, 7.8, 0.09], "O87": [11.22, 3.62, 3.43], "O90": [2.7, 9.5, 9.41], "Si99": [9.37, 7.13, 7.76], "Si100": [2.97, 1.54, 10.68], "Si102": [1.56, 4.38, 10.8], "Si103": [9.21, 6.44, 0.92], "Si105": [8.8, 6.48, 4.8], "Si107": [8.27, 9.14, 0.57], "Cu109": [6.36, 6.91, 12.62]}}, {"charge": "+2", "unpaired_electrons": 1, "carriers": "on or beside the defect", "lowest_of_the_charges_tried_at_fermi_levels": "above 0.27 eV and below 1.59 eV", "formation_energy_in_r2scan_ev": -2.44, "correction_included_in_hse06_ev": 1.02, "bonds_of_the_added_Cu": "O at 1.87, O at 1.90, O at 1.94 Å", "atoms_with_most_spin": [{"atom": "Cu109", "spin": 0.8}], "other_minima": [{"uncorrected_energy_over_this_in_hse06_ev": 0.24, "unpaired_electrons": 1}], "unpaired_electrons_tried_in_either_method": [1], "starts": {"HSE06": 3, "r²SCAN": 17}, "largest_force_ev_per_angstrom": 0.02, "relaxed_positions_of_atoms_that_moved_over_0.15_angstrom": {"Hf2": [11.02, 10.91, 1.59], "Hf3": [3.13, 10.67, 7.93], "Hf7": [7.16, 9.19, 3.52], "Hf13": [0.23, 5.48, 2.68], "Hf15": [1.22, 3.41, 7.94], "Hf16": [9.73, 4.13, 9.35], "O19": [4.93, 11.26, 8.43], "O21": [7.95, 9.88, 10.51], "O22": [9.87, 2.82, 11.31], "O27": [1.02, 11.33, 7.49], "O28": [5.45, 7.86, 3.67], "O29": [8.64, 6.98, 6.35], "O30": [4.24, 6.95, 1.38], "O31": [2.29, 2.97, 10.23], "O32": [9.99, 10.94, 9.22], "O34": [10.95, 7.11, 7.41], "O38": [0.01, 2.05, 8.73], "O41": [4.56, 1.65, 10.63], "O48": [9.08, 5.88, 8.75], "O49": [2.29, 1.25, 0.98], "O52": [9.2, 10.11, 1.5], "O55": [6.95, 8.74, 1.48], "O56": [10.4, 6.58, 1.98], "O57": [3.85, 11.01, 5.88], "O59": [7.67, 5.4, 4.49], "O60": [9.74, 5.16, 11.23], "O62": [2.72, 5.48, 11.04], "O65": [2.0, 8.13, 0.24], "O66": [6.34, 0.09, 6.29], "O67": [1.19, 9.0, 6.87], "O68": [2.92, 0.0, 3.37], "O69": [2.35, 0.49, 9.57], "O71": [11.23, 0.84, 0.46], "O72": [0.58, 10.09, 10.83], "O74": [6.8, 1.39, 8.56], "O75": [5.05, 3.9, 9.06], "O76": [7.6, 10.66, 8.05], "O78": [1.27, 2.89, 5.93], "O79": [7.72, 5.99, 1.45], "O80": [8.56, 7.83, 3.9], "O81": [10.32, 5.83, 4.63], "O82": [0.61, 4.66, 9.53], "O83": [11.1, 4.32, 7.51], "O85": [9.04, 7.9, 0.1], "O88": [8.83, 3.01, 7.88], "O90": [2.69, 9.49, 9.4], "Si99": [9.37, 7.1, 7.77], "Si100": [2.99, 1.52, 10.67], "Si102": [1.58, 4.36, 10.78], "Si103": [9.22, 6.51, 0.9], "Si105": [8.81, 6.51, 4.8], "Si107": [8.24, 9.21, 0.57], "Cu109": [6.38, 6.9, 12.63]}}, {"charge": "+1", "unpaired_electrons": 0, "carriers": "on or beside the defect", "lowest_of_the_charges_tried_at_fermi_levels": "above 1.59 eV and below 4.53 eV", "formation_energy_in_r2scan_ev": -1.62, "correction_included_in_hse06_ev": 0.37, "bonds_of_the_added_Cu": "O at 1.91, O at 1.93 Å", "unpaired_electrons_tried_in_either_method": [0, 2], "starts": {"HSE06": 1, "r²SCAN": 21}, "largest_force_ev_per_angstrom": 0.036, "relaxed_positions_of_atoms_that_moved_over_0.15_angstrom": {"O30": [4.31, 7.01, 1.47], "O34": [10.8, 6.93, 7.72], "O55": [6.97, 9.27, 1.49], "O56": [10.48, 6.5, 1.64], "O79": [7.94, 5.84, 1.18], "O85": [8.92, 8.07, 0.14], "Cu109": [6.41, 6.49, 12.46]}}, {"charge": "0", "unpaired_electrons": 1, "carriers": "on or beside the defect", "formation_energy_in_r2scan_ev": 2.45, "bonds_of_the_added_Cu": "O at 2.00, Hf at 2.98, Hf at 3.35 Å", "atoms_with_most_spin": [{"atom": "Cu109", "spin": 0.48}, {"atom": "Hf8", "spin": 0.12, "from_the_added_atom_angstrom": 3.0, "bonds": "O at 1.95, O at 2.04, O at 2.10, O at 2.10, O at 2.17, O at 2.33, Cu at 2.98 Å"}], "unpaired_electrons_tried_in_either_method": [1], "starts": {"HSE06": 1, "r²SCAN": 20}, "largest_force_ev_per_angstrom": 0.03, "relaxed_positions_of_atoms_that_moved_over_0.15_angstrom": {"O30": [4.25, 6.96, 1.45], "O34": [10.79, 6.94, 7.76], "O65": [1.99, 8.1, 0.26], "O74": [6.73, 1.5, 8.7], "Cu109": [5.66, 5.41, 11.99]}}, {"charge": "−1", "unpaired_electrons": 0, "carriers": "on or beside the defect", "lowest_of_the_charges_tried_at_fermi_levels": "above 4.53 eV", "formation_energy_in_r2scan_ev": 5.62, "correction_included_in_hse06_ev": -0.02, "bonds_of_the_added_Cu": "O at 2.23, Hf at 2.78, Hf at 2.86 Å", "other_minima": [{"uncorrected_energy_over_this_in_hse06_ev": 0.4, "unpaired_electrons": 0}], "unpaired_electrons_tried_in_either_method": [0], "starts": {"HSE06": 2, "r²SCAN": 16}, "largest_force_ev_per_angstrom": 0.014, "relaxed_positions_of_atoms_that_moved_over_0.15_angstrom": {"Hf4": [5.92, 2.78, 10.17], "Hf8": [7.73, 3.89, 1.01], "Hf10": [8.36, 10.47, 6.06], "Hf11": [10.61, 2.63, 1.53], "Hf16": [9.35, 4.35, 9.26], "O22": [9.79, 3.24, 11.28], "O23": [4.61, 1.33, 2.38], "O29": [8.85, 7.33, 6.13], "O30": [4.24, 6.94, 1.45], "O34": [10.77, 6.96, 7.83], "O36": [0.48, 4.33, 0.81], "O45": [0.7, 8.15, 9.35], "O48": [8.48, 5.88, 8.32], "O50": [6.33, 3.45, 2.78], "O62": [2.84, 5.47, 11.15], "O65": [2.02, 8.13, 0.27], "O67": [0.91, 8.75, 6.69], "O74": [6.7, 1.59, 8.74], "O75": [4.68, 3.76, 8.99], "O76": [7.76, 10.92, 8.09], "O78": [1.19, 2.88, 5.69], "O83": [11.07, 4.41, 7.31], "O86": [8.81, 8.65, 8.34], "O88": [8.91, 2.95, 7.79], "O90": [2.96, 9.48, 9.53], "Si94": [1.7, 8.97, 10.33], "Si97": [6.42, 0.21, 8.05], "Si99": [9.17, 7.17, 7.71], "Cu109": [5.5, 5.02, 11.9]}}]}